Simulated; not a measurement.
{"formula": "ZnNi2O4", "space_group": "P1", "property": "refractive index and optical absorption", "method": {"name": "r²SCAN+U by independent particles, moved to HSE06's gap, without excitons, local fields, phonons or spin–orbit coupling", "program": "dft", "known_error": "We have no test on magnets, and in our tests on 54 other crystals with direct gaps over 1.2 eV, it missed the refractive index measured below the gap by 3% on average."}, "notes": ["HSE06 can hold up moments and open a false gap in a compound that is really a metal, as many with one d electron or a mixed valence are.", "The onsets share the error of HSE06's gap. In our tests on 44 magnetic insulators of 3d metals, HSE06 missed the measured gap, mostly an edge of absorption, by 0.7 eV on average, and was usually too wide.", "Coordinates of k are in the reciprocal axes of the conventional cell.", "The remaining notes are on the crystal's structure and ground state.", "In our tests on oxides of divalent Mn or Ni, the gap in r²SCAN with a U was mostly too narrow, by up to 1.8 eV.", "r²SCAN+U can choose the wrong magnetic order, or give one to a crystal that really has none."], "caution": "Some of these results are doubtful; see the notes after them.", "structure": {"cell": {"a": 5.789, "b": 5.794, "c": 14.266, "alpha": 89.31, "beta": 89.94, "gamma": 59.99}, "sites": [["Zn", "1a", 0, 0, 0], ["Zn", "1a", -0.0086, 0.9941, 0.6167], ["Zn", "1a", 0.0009, 0.9852, 0.2354], ["Zn", "1a", 0.327, 0.3345, 0.3326], ["Zn", "1a", 0.6482, 0.6676, 0.6656], ["Zn", "1a", 0.646, 0.6518, 0.9021], ["Ni", "1a", -0.0024, 0.4931, 0.1179], ["Ni", "1a", 0.1485, 0.1601, 0.7858], ["Ni", "1a", 0.1481, 0.6595, 0.7848], ["Ni", "1a", 0.3232, 0.326, 0.9512], ["Ni", "1a", 0.3308, 0.8272, 0.4497], ["Ni", "1a", 0.3348, 0.3206, 0.5706], ["Ni", "1a", 0.4979, 0.4918, 0.1169], ["Ni", "1a", 0.4988, 0.9926, 0.1173], ["Ni", "1a", 0.6614, 0.6599, 0.2831], ["Ni", "1a", 0.6497, 0.1586, 0.7843], ["Ni", "1a", 0.8299, 0.8267, 0.449], ["Ni", "1a", 0.8305, 0.3277, 0.4493], ["O", "1a", -0.0028, 0.0053, 0.8635], ["O", "1a", 0.024, 0.9814, 0.3717], ["O", "1a", 0.0152, 0.4717, 0.8569], ["O", "1a", 0.1804, 0.1795, 0.0485], ["O", "1a", 0.1555, 0.6837, 0.5209], ["O", "1a", 0.1542, 0.1402, 0.5211], ["O", "1a", 0.1833, 0.629, 0.0448], ["O", "1a", 0.2863, 0.8461, 0.7156], ["O", "1a", 0.2972, 0.3114, 0.7054], ["O", "1a", 0.3461, 0.3386, 0.1956], ["O", "1a", 0.3646, 0.8032, 0.1875], ["O", "1a", 0.464, 0.0235, 0.8573], ["O", "1a", 0.4657, 0.4718, 0.8539], ["O", "1a", 0.5086, 0.5171, 0.3785], ["O", "1a", 0.5081, 0.9634, 0.3765], ["O", "1a", 0.6316, 0.1807, 0.0452], ["O", "1a", 0.6354, 0.6733, 0.5286], ["O", "1a", 0.6494, 0.6456, 0.0388], ["O", "1a", 0.6907, 0.1451, 0.5182], ["O", "1a", 0.8112, 0.3557, 0.1898], ["O", "1a", 0.8155, 0.8067, 0.1879], ["O", "1a", 0.8332, 0.2991, 0.7133], ["O", "1a", 0.8319, 0.8453, 0.7139], ["O", "1a", 0.9615, 0.5136, 0.3783]], "relaxed_in": "r²SCAN+U (U = 2.4 eV on Ni)", "starting_structure": "a calculated one from the Materials Project"}, "values": {"refractive_index_at_long_wavelengths": 2.85, "electronic_permittivity": 8.14, "refractive_index_at_589_nm": 3.3, "refractive_index_at_589_nm_by_polarisation": {"at 36° from c": 3.14, "at 44° from a": 3.29, "at 34° from b": 3.47}, "birefringence_at_long_wavelengths": 0.112, "birefringence_at_589_nm": 0.324, "abbe_number": null, "onset_of_direct_absorption_at_1_per_μm_eV": 1.56, "onset_above_band_gap_eV": 0.35, "onset_of_direct_absorption_at_10_per_μm_eV": 1.7, "direct_absorption_at_589_nm_per_μm": 23, "efficiency_of_an_ideal_solar_cell_0.5_μm_thick_by_direct_absorption_percent": 24.7}, "ground_state": {"method": "r²SCAN+U", "program": "dft", "energy_above_hull_meV_per_atom": 23, "magnetic_order": "ferrimagnetic"}, "notes_on_the_results": {"notes": ["Every transition is moved up by 1.08 eV, which makes the least direct gap 1.35 eV, as in HSE06. The band gap in HSE06 is 1.21 eV, and without phonons nothing is absorbed between the two.", "The transition across r²SCAN+U's least direct gap, at the zone-boundary point k = (0, 0.5, 0), is forbidden or nearly so: its Kane energy 2|p|²/m is under 0.01 eV. The first transition at that point whose mean Kane energy is 1 eV or more lies 2.95 eV higher.", "Some polarisation reaches 1 per μm at 1.46 eV, and at 1.58 eV all of them do, a spread of 0.12 eV. The first polarisation lies at 30° from a and the last at 39° from b, 51° apart.", "Up to 8 eV, the mean ε₂, smoothed by 0.1 eV, has peaks of 7.2 at 2.3 eV and 7.2 at 3.6 eV.", "Light of 589 nm lies above the direct gap, so the index there is the real part of a complex one, which we haven't tested and which can change fast with the wavelength. The mean index doesn't rise from 656 nm to 486, where it is 3.44 and 2.63, so it has no Abbe number.", "Sunlight (AM1.5G) offers 39.6 mA/cm² above the band gap of 1.21 eV, of which a film 500 nm thick on a mirror, with no reflection at its front, absorbs 29.6 by direct transitions. With only the radiative loss of a perfect absorber with that gap, a film's efficiency would be 24.7%. That is as uncertain as the absorption near the edge.", "The shift exceeds the gap that it corrects, so the strength of the absorption near the edge is uncertain. Where that absorption is strong, the index is uncertain too, even at long wavelengths. In a magnet one shift for all transitions is crude, and those within an ion's own shell, which colour many such crystals, are missing.", "The remaining notes are on the crystal's structure and ground state.", "The crystal lies 23 meV per atom above another structure of this formula, one from the Materials Project in space group I4_1/a."]}, "run_times": {"this_property": ["HSE06 single point with band energies (42 atoms, 24 k-points, bands at 5 k-points, spin-polarised): 3.8 min on 32 vCPUs (AMD EPYC).", "r²SCAN+U single point with independent-particle optics (42 atoms, 112 k-points, 381 bands, k·p interpolation between the k-points, spin-polarised): 9.0 min on 16 vCPUs (AMD EPYC).", "r²SCAN+U single point with independent-particle optics (42 atoms, 112 k-points, 1 k-point for the optics, 107 empty bands, spin-polarised): 23 min on 16 vCPUs (AMD EPYC).", "Together these used 10 vCPU-hours."]}}